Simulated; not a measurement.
{"formula": "NaCo2CrF8", "space_group": "Cmmm", "property": "Bader charges", "method": {"name": "r²SCAN+U (U = 2.3 eV on Co and 1 eV on Cr), with Bader's analysis of the density", "program": "our DFT code", "known_error": "In our tests on over 100 crystals, our DFT code's and VASP's mean charges of an element differed by 0.01 e in the median, and by about 0.3 e at most, in perchlorates, where our DFT code's match a calculation with all the electrons."}, "notes": ["A Bader charge is not an oxidation state: in a salt it's usually smaller, and in an alloy it also counts how the atoms share the space.", "Our own script averages the atoms' charges, and gives any maximum of the density on a bond between two like atoms of a non-metal or metalloid to those atoms.", "The remaining notes are on the crystal's structure and ground state.", "In our tests on five chlorides and bromides, the gap in r²SCAN with a U was up to 1.5 eV too narrow. We have tested no fluoride, whose gap may be several eV too narrow.", "r²SCAN+U can choose the wrong magnetic order, or give one to a crystal that really has none."], "caution": "The crystal's structure or ground state is in some doubt; see the notes after the results.", "values": {"mean_charges_e": {"Na": 0.9, "Co": 1.57, "Cr": 2.08, "F": -0.76}, "mean_basin_volumes_Å3": {"Na": 7.5, "Co": 9.5, "Cr": 7.5, "F": 13.6}}, "structure": {"cell": {"a": 6.671, "b": 6.698, "c": 6.404}, "sites": [["Na", "2a", 0, 0, 0], ["Co", "4l", 0, 0.5, 0.2488], ["Cr", "2d", 0, 0, 0.5], ["F", "4i", 0, 0.3175, 0], ["F", "4j", 0, 0.2921, 0.5], ["F", "8o", 0.1968, 0, 0.2837]], "relaxed_in": "r²SCAN+U (U = 2.3 eV on Co and 1 eV on Cr)", "starting_structure": "a calculated one from the Alexandria database"}, "ground_state": {"method": "r²SCAN+U", "program": "our DFT code", "energy_above_hull_meV_per_atom": 24, "magnetic_order": "antiferromagnetic", "kind_of_order_is_decided_in_this_method": false}, "notes_on_the_results": {"notes": ["The remaining notes are on the crystal's structure and ground state.", "The magnetic order is undecided, since the lowest states are too close to rank with confidence.", "The gap depends on the order: in r²SCAN+U and on the same k-points, another state, with a net moment of 3.0 μB per formula unit, has a gap that is 0.15 eV wider."]}, "run_times": {"this_property": ["Our DFT code, r²SCAN+U single point with Bader charges (24 atoms, 128 k-points, spin-polarised): 53 s on 16 vCPUs (Intel Xeon)."]}}